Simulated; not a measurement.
{"formula": "HfC", "space_group": "Fm-3m", "property": "surface energy and work function", "of": {"face": "(1 1 0)", "termination": "HfC, with HfC at 1.64 Å beneath it as cut"}, "method": {"name": "r²SCAN on a slab", "program": "dft", "known_error": "In our r²SCAN tests, work functions were 0.2 eV too low on average and up to 0.7 (37 faces of 16 crystals), and five elements' mean surface energies within 21% of measurement; compounds' are untested."}, "notes": ["The surface stress is rough: in our test on one face of a metal, it went from 0.8 to 1.9 N/m with the mesh and the thickness.", "The cut breaks 39.4 Hf–Hf (3.28 Å) and 26.3 Hf–C (2.32 Å) bonds per nm², for the two new faces together.", "The slab is bare and stoichiometric. A learned potential (PET-OMat) chose its cut and starting positions, from which r²SCAN relaxed it. A reconstruction may have been missed, and no other thickness was tried.", "The values leave out spin–orbit coupling."], "values": {"surface_energy_J_per_m2": 3.85, "work_function_eV": 3.55, "tensile_surface_stress_averaged_over_directions_N_per_m": 0.9, "outer_atoms_move_out_from_slab_middle_A": {"Hf": -0.15, "C": -0.08}}, "measured": ["Measured on HfC (phase not stated): mean surface energy 1.825 J/m² (1773 K, multiphase equilibrium).", "Measured on HfC (phase not stated): mean surface energy 2.13 J/m² (1723 K, multiphase equilibrium).", "Measured on HfC (Fm-3m): work function 3.3 eV (approximate value).", "Measured on HfC (Fm-3m): work function 3.4 eV."], "structure": {"cell": {"a": 4.641}, "sites": [["Hf", "4a", 0, 0, 0], ["C", "4b", 0.5, 0.5, 0.5]], "relaxed_in": "r²SCAN", "starting_structure": "a calculated one from the Materials Project", "slab": {"atoms": 20, "thickness_A": 16.4, "surface_cell": {"a": 3.28, "b": 4.64, "gamma": 90.0}}}, "ground_state": {"method": "r²SCAN", "program": "dft", "energy_above_hull_meV_per_atom": 0, "magnetic_order": "none"}, "notes_on_the_results": {"notes": ["Another cut of this face gives 2.87 J/m²."]}, "run_times": {"this_property": ["The learned potential PET-OMat, screening and relaxations of candidate slabs, 3 runs (at most 112 atoms): from 22 s (1 face) to 44 s (7 faces) on 16 vCPUs (AMD EPYC), summing to 89 s.", "r²SCAN relaxation in a fixed cell, 4 runs (cell with vacuum): from 17 s (14 atoms, 121 k-points, 4 steps) to 6.7 min (40 atoms, 48 k-points, 5 steps) on 16 vCPUs, summing to 11 min.", "r²SCAN single point, 5 runs: from 32 s (2 atoms, 8,092 k-points) to 2.0 min (4 atoms, 4,250 k-points) on 4 vCPUs (Intel Xeon), summing to 6.8 min.", "r²SCAN single point, 3 runs (cell with vacuum): from 52 s (40 atoms, 108 k-points) to 92 s (24 atoms, 170 k-points) on 16 vCPUs, summing to 3.3 min.", "Together these used 4.5 vCPU-hours.", "These runs were for 4 cuts of its faces together."]}}